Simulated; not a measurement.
{"material": "amorphous Si₄₆Zr₂₄Al₁₉B₁₁ oxynitride with 24% N", "family": "silicate glasses and oxynitrides", "design": {"base": "Si", "second": "Al", "second_percent": 19, "third": "B", "third_percent": 11, "fourth": "Zr", "fourth_percent": 24, "nitrogen": 24}, "nominal_atomic_percent": {"Al": 7.16, "B": 4.15, "N": 14.95, "O": 47.34, "Si": 17.35, "Zr": 9.05}, "method": "The learned potential PET-MAD-S 1.6 cooled 6 melts of about 100 atoms (starting temperature 4000 to 4500 K) at 110 to 120 K/ps, with its pressure corrected to DFT's, to 45% of their starting temperature, and then to 300 K in a few ps. r²SCAN+rVV10 then relaxed each glass's atoms and volume at 0 K. Springs kept the hot anions from pairing. So fast a quench leaves more disorder than a real glass has, and the composition may really crystallise or unmix. VASP then calculated the cells in r²SCAN+rVV10 at one k-point, without spin. A cell counts as relaxed if no force is over 0.15 eV/Å. A learned potential proposes how the ions follow a strain or a field, and directions in which it slides are pinned. That can leave one cell's modulus a fifth too high. The moduli are Voigt's averages, an upper bound. Neighbours are counted within 1.32 times the cation's usual distance to its three nearest anions, and their means are over the cations. The mean bond length averages each kind of bond's median. The formation energy is from the elements' crystals and molecules, whose runs had their own cutoff and k-meshes, with no correction. The electrons' responses are plain r²SCAN's. The spectrum is of independent electrons on a finer mesh, with the empty bands raised by HSE06's shift. Tauc's line is fitted where α is 30,000 to 200,000 per cm, and no gap is given where it ends well below the cells' lowest transitions. The index is at 633 nm, from ε∞ in a finite field, with that spectrum's dispersion.", "check_against_measurements": {"summary": "Against measurements on dense films and bulk glasses of oxides and oxynitrides, this method's mean error, and its root-mean-square error in a change, were: density 1% low and 5% (45 cases); Young's modulus 18% low and 21% (29 cases); index 1% high and 3% (34 cases); dielectric constant κ 3% low and 37% (76 cases); Tauc gap 13% low and 23% (31 cases, and 1 with no value). Over amorphous materials of all sorts, they were 1% high and 2% for 50 bond lengths, and 1% high and 13% for 53 coordination numbers. No formation energy or thermal conductivity was compared.", "properties": {"density": {"bar": "met", "least_change_taken_as_resolved": "12%"}, "Young's modulus": {"bar": "missed, with an error in a change of 21% (23% among films), against a bar of 11% and 64% for predicting no change", "least_change_taken_as_resolved": "26%"}, "refractive index": {"bar": "missed, with an error in a change of 4.1% among films, against a bar of 3.5% and 19% for predicting no change", "least_change_taken_as_resolved": "7%"}, "dielectric constant κ": {"bar": "missed, with an error in a change of 37% (45% among films), against a bar of 15% and 90% for predicting no change", "least_change_taken_as_resolved": "45%"}, "Tauc gap": {"bar": "missed, with an error in a change of 23%, against a bar of 9% and 39% for predicting no change", "least_change_taken_as_resolved": "26%"}, "mean bond length": {"bar": "missed, with an error in a change of 2.7% among films, against a bar of 2% and 22% for predicting no change", "least_change_taken_as_resolved": "4%"}, "mean coordination number": {"bar": "missed, with an error in a change of 13% (15% among films), against a bar of 10% and 69% for predicting no change", "least_change_taken_as_resolved": "17%"}}}, "caution": "Some of these results are doubtful; see the notes after them.", "density_g_per_cm3": {"mean": 3.323, "standard_error": 0.02, "cells": 6}, "youngs_modulus_gpa": {"mean": 101.425, "standard_error": 6.548, "cells": 5}, "refractive_index": {"mean": 1.825, "standard_error": 0.004, "cells": 4}, "static_dielectric_constant": {"mean": 9.022, "standard_error": 0.411, "cells": 4}, "tauc_gap_ev": {"mean": 4.128, "standard_error": 0.119, "cells": 4}, "mean_coordination": {"mean": 4.405, "standard_error": 0.047, "cells": 6}, "mean_bond_length_angstrom": {"mean": 1.822, "standard_error": 0.005, "cells": 6}, "formation_energy_ev_per_atom": {"mean": -2.594, "standard_error": 0.008, "cells": 6}, "reuss_lower_bound_on_youngs_modulus_gpa": 86.438, "neighbours": {"Al": {"N": {"number": 1.233, "median_distance_angstrom": 1.859}, "O": {"number": 3.023, "median_distance_angstrom": 1.794}}, "B": {"N": {"number": 1.48, "median_distance_angstrom": 1.441}, "O": {"number": 1.48, "median_distance_angstrom": 1.39}}, "N": {"Al": {"number": 0.589, "median_distance_angstrom": 1.859}, "B": {"number": 0.411, "median_distance_angstrom": 1.441}, "Si": {"number": 1.367, "median_distance_angstrom": 1.707}, "Zr": {"number": 0.844, "median_distance_angstrom": 2.13}}, "O": {"Al": {"number": 0.456, "median_distance_angstrom": 1.794}, "B": {"number": 0.13, "median_distance_angstrom": 1.39}, "Si": {"number": 1.046, "median_distance_angstrom": 1.634}, "Zr": {"number": 0.863, "median_distance_angstrom": 2.143}}, "Si": {"N": {"number": 1.171, "median_distance_angstrom": 1.707}, "O": {"number": 2.838, "median_distance_angstrom": 1.634}}, "Zr": {"N": {"number": 1.407, "median_distance_angstrom": 2.13}, "O": {"number": 4.556, "median_distance_angstrom": 2.143}}}, "spectrum": {"note": "Near and below the gap it includes the defect states that so fast a quench leaves.", "photon_energy_ev": [3.1, 3.6, 4.1, 4.6, 5.1, 5.6, 6.1, 6.6, 7.1], "epsilon_2": [0.0, 0.0, 0.013, 0.105, 0.375, 0.805, 1.162, 1.567, 2.024]}, "notes_on_the_results": {"known_limit": "Over the 6 cells of amorphous Si₄₆Zr₂₄Al₁₉B₁₁ oxynitride with 24% N, 2 of the 25 B atoms have only two neighbours. The learned potential's fast quench often leaves such atoms, so boron's coordination here, and the properties that depend on it, needn't be a real glass's.", "remarks": ["Cell 5 gave no elastic constants. They came out unstable, which this method's noise can cause.", "HSE06's highest filled and lowest empty levels at Γ, which may be a defect's, lie 4.22, 4.07, 3.68, 4.13 eV apart in the cells. It puts the six levels on each side of the gap 1.03 eV further apart, on average, than r²SCAN does.", "Tauc's line is fitted to the cells' mean r²SCAN spectrum of independent electrons, raised by that much, where α is 30,000 to 200,000 cm⁻¹. α first reaches 10,000 cm⁻¹ at 4.55 eV and 100,000 cm⁻¹ at 5.55 eV.", "The cells' own indices are 1.822, 1.838, 1.819, 1.822, and those cells' mean density is 3.294 g/cm³."]}, "run_times": ["melt and quench on the learned potential PET-MAD-S 1.6 (with VASP's single points, to correct its pressure), 6 runs (98 to 103 atoms): 3,512 to 10,738 s each on 4 vCPUs (AMD EPYC, Intel Xeon).", "r²SCAN+rVV10 relaxation in VASP, 6 runs (98 to 103 atoms): 204 to 674 s each on 16 vCPUs (AMD EPYC, Intel Xeon).", "r²SCAN response to a field in VASP, 4 runs (98 to 103 atoms): 1,455 to 2,195 s each on 16 vCPUs (AMD EPYC).", "r²SCAN+rVV10 force constants in VASP, 4 runs (98 to 103 atoms): 312 to 680 s each on 16 vCPUs (AMD EPYC, Intel Xeon).", "r²SCAN+rVV10 elastic constants in VASP, 5 runs (98 to 103 atoms): 569 to 927 s each on 16 vCPUs (AMD EPYC, Intel Xeon).", "HSE06 levels in VASP, 4 runs (98 to 103 atoms): 177 to 308 s each on 16 vCPUs (AMD EPYC).", "r²SCAN optical spectrum in VASP, 4 runs (98 to 103 atoms): 509 to 695 s each on 16 vCPUs (AMD EPYC).", "r²SCAN+rVV10 elastic constants in VASP, with no result: 480 s on 16 vCPUs (Intel Xeon)."]}